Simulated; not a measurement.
{"series": "Core levels after adsorption of N2O on bare silicides and aluminides", "what_changes": "the compound", "about": "These values are gathered from the members' own records, and the series may have further members that aren't given here. A pair of members is compared in the methods that have both. The methods disagree on it if two put it in opposite orders, each by more than any stated margin, and it's otherwise too close to tell if one is within that margin. Signs are counted likewise. A percentage is null where the mean size is within the margin. Agreement between methods doesn't show that they're right.", "quantities": [{"quantity": "O 1s binding energy from the Fermi level, in eV", "methods_and_checks": ["Plane-wave PAW DFT in VASP 6.6.1, as the difference of total energies with and without a core hole, corrected on a surface for the hole's periodic images. Each functional takes the same structure, which r²SCAN+rVV10 in our DFT code relaxed, mostly from a learned potential's proposal. Each element's binding energies are tied to one measured line, so the functionals' agreement on their size shows little, and it's their changes between members that test them. The runs have a frozen core, and on our test molecules r²SCAN's 2p shifts of Al, Si, P and S were on average 6 to 7% larger than all-electron PySCF's, by up to 0.6 eV, and some metals' were off by as large a share or more. A small shift whose initial- and final-state parts nearly cancel can be off by a larger one. A member with unlike atoms of an element gives the sort that its note names. Unless the quantity names an element, that atom can be of another element from one member to the next, as the one that binds comes first. Outside metals each face has its own zero, its vacuum level, so a change of binding energy between faces includes that of their potentials, and spectra wouldn't show it as it stands. Members can differ in their site and coverage, and their own records have the known errors."], "members": [{"member": "bare C54-TiSi₂(001)", "note": "1s of O in N2O, bonded to N, and to Ti of the surface; its sort is unchecked against measurements", "r²SCAN": 531.07, "RPBE": 531.07, "PBEsol": 531.24}, {"member": "bare CoSi₂(111), ending in a Si–Co–Si trilayer", "note": "1s of O in N2O, bonded to N, and to Si of the surface; its sort is unchecked against measurements", "r²SCAN": 531.36, "RPBE": 531.38, "PBEsol": 531.54}, {"member": "bare NiSi(010), in the setting Pnma, whose b is the shortest axis", "note": "1s of O in N2O, bonded to N, and to Si of the surface; its sort is unchecked against measurements", "r²SCAN": 531.06, "RPBE": 531.06, "PBEsol": 531.24}, {"member": "bare NiAl(110)", "note": "1s of O in N2O, bonded to N, and to Al of the surface; its sort is unchecked against measurements", "r²SCAN": 530.5, "RPBE": 530.56, "PBEsol": 530.74}, {"member": "bare RuAl(110)", "note": "1s of O in N2O, bonded to N, and to Ru of the surface; its sort is unchecked against measurements", "r²SCAN": 530.21, "RPBE": 530.3, "PBEsol": 530.51}], "agreement": {"margin": 0.1, "all methods": {"on_each_member's_sign": {"agree": 5, "disagree": 0}, "on_each_pair's_order": {"agree": 9, "disagree": 0, "too_close_to_tell": 1}}, "RPBE against r²SCAN": {"on_each_member's_sign": {"agree": 5, "disagree": 0}, "on_each_pair's_order": {"agree": 9, "disagree": 0, "too_close_to_tell": 1}, "mean_difference": 0.034, "mean_absolute_difference_as_percent_of_the_mean_size": 0.0, "mean_absolute_difference_in_changes_between_members_as_percent_of_their_mean_size": 8.4}, "PBEsol against r²SCAN": {"on_each_member's_sign": {"agree": 5, "disagree": 0}, "on_each_pair's_order": {"agree": 9, "disagree": 0, "too_close_to_tell": 1}, "mean_difference": 0.214, "mean_absolute_difference_as_percent_of_the_mean_size": 0.0, "mean_absolute_difference_in_changes_between_members_as_percent_of_their_mean_size": 11.1}}}, {"quantity": "shift from free N2O's O bonded to N, in eV", "methods_and_checks": ["Plane-wave PAW DFT in VASP 6.6.1, as the difference of total energies with and without a core hole, corrected on a surface for the hole's periodic images. Each functional takes the same structure, which r²SCAN+rVV10 in our DFT code relaxed, mostly from a learned potential's proposal. Each element's binding energies are tied to one measured line, so the functionals' agreement on their size shows little, and it's their changes between members that test them. The runs have a frozen core, and on our test molecules r²SCAN's 2p shifts of Al, Si, P and S were on average 6 to 7% larger than all-electron PySCF's, by up to 0.6 eV, and some metals' were off by as large a share or more. A small shift whose initial- and final-state parts nearly cancel can be off by a larger one. A member with unlike atoms of an element gives the sort that its note names. Unless the quantity names an element, that atom can be of another element from one member to the next, as the one that binds comes first. Outside metals each face has its own zero, its vacuum level, so a change of binding energy between faces includes that of their potentials, and spectra wouldn't show it as it stands. Members can differ in their site and coverage, and their own records have the known errors."], "members": [{"member": "bare C54-TiSi₂(001)", "note": "1s of O in N2O, bonded to N, and to Ti of the surface; counted from free N2O's O bonded to N; its sort is unchecked against measurements", "r²SCAN": -6.97, "RPBE": -6.91, "PBEsol": -6.73}, {"member": "bare CoSi₂(111), ending in a Si–Co–Si trilayer", "note": "1s of O in N2O, bonded to N, and to Si of the surface; counted from free N2O's O bonded to N; its sort is unchecked against measurements", "r²SCAN": -5.16, "RPBE": -5.21, "PBEsol": -5.08}, {"member": "bare NiSi(010), in the setting Pnma, whose b is the shortest axis", "note": "1s of O in N2O, bonded to N, and to Si of the surface; counted from free N2O's O bonded to N; its sort is unchecked against measurements", "r²SCAN": -6.02, "RPBE": -6.04, "PBEsol": -5.85}, {"member": "bare NiAl(110)", "note": "1s of O in N2O, bonded to N, and to Al of the surface; counted from free N2O's O bonded to N; its sort is unchecked against measurements", "r²SCAN": -6.48, "RPBE": -6.46, "PBEsol": -6.27}, {"member": "bare RuAl(110)", "note": "1s of O in N2O, bonded to N, and to Ru of the surface; counted from free N2O's O bonded to N; its sort is unchecked against measurements", "r²SCAN": -6.84, "RPBE": -6.76, "PBEsol": -6.51}], "agreement": {"margin": 0.1, "all methods": {"on_each_member's_sign": {"agree": 5, "disagree": 0}, "on_each_pair's_order": {"agree": 10, "disagree": 0}}, "RPBE against r²SCAN": {"on_each_member's_sign": {"agree": 5, "disagree": 0}, "on_each_pair's_order": {"agree": 10, "disagree": 0}, "mean_difference": 0.018, "mean_absolute_difference_as_percent_of_the_mean_size": 0.7, "mean_absolute_difference_in_changes_between_members_as_percent_of_their_mean_size": 7.7}, "PBEsol against r²SCAN": {"on_each_member's_sign": {"agree": 5, "disagree": 0}, "on_each_pair's_order": {"agree": 10, "disagree": 0}, "mean_difference": 0.206, "mean_absolute_difference_as_percent_of_the_mean_size": 3.3, "mean_absolute_difference_in_changes_between_members_as_percent_of_their_mean_size": 12.8}}}, {"quantity": "N 1s binding energy from the Fermi level, in eV", "methods_and_checks": ["Plane-wave PAW DFT in VASP 6.6.1, as the difference of total energies with and without a core hole, corrected on a surface for the hole's periodic images. Each functional takes the same structure, which r²SCAN+rVV10 in our DFT code relaxed, mostly from a learned potential's proposal. Each element's binding energies are tied to one measured line, so the functionals' agreement on their size shows little, and it's their changes between members that test them. The runs have a frozen core, and on our test molecules r²SCAN's 2p shifts of Al, Si, P and S were on average 6 to 7% larger than all-electron PySCF's, by up to 0.6 eV, and some metals' were off by as large a share or more. A small shift whose initial- and final-state parts nearly cancel can be off by a larger one. A member with unlike atoms of an element gives the sort that its note names. Unless the quantity names an element, that atom can be of another element from one member to the next, as the one that binds comes first. Outside metals each face has its own zero, its vacuum level, so a change of binding energy between faces includes that of their potentials, and spectra wouldn't show it as it stands. Members can differ in their site and coverage, and their own records have the known errors."], "members": [{"member": "bare C54-TiSi₂(001)", "note": "1s of N in N2O, bonded to O and N, and to Si and Ti of the surface; its sort is unchecked against measurements", "r²SCAN": 399.95, "RPBE": 399.96, "PBEsol": 400.17}, {"member": "bare CoSi₂(111), ending in a Si–Co–Si trilayer", "note": "1s of N in N2O, bonded to N, and to Si and Co of the surface; its sort is unchecked against measurements", "r²SCAN": 398.54, "RPBE": 398.51, "PBEsol": 398.71}, {"member": "bare NiSi(010), in the setting Pnma, whose b is the shortest axis", "note": "1s of N in N2O, bonded to N, and to Si and Ni of the surface; its sort is unchecked against measurements", "r²SCAN": 397.73, "RPBE": 397.76, "PBEsol": 397.98}, {"member": "bare NiAl(110)", "note": "1s of N in N2O, bonded to N, and to Al and 2 Ni of the surface; its sort is unchecked against measurements", "r²SCAN": 398.05, "RPBE": 398.08, "PBEsol": 398.3}, {"member": "bare RuAl(110)", "note": "1s of N in N2O, bonded to N, and to Ru of the surface; its sort is unchecked against measurements", "r²SCAN": 397.64, "RPBE": 397.63, "PBEsol": 397.83}]}, {"quantity": "shift from free N2O's N bonded to N and O, in eV", "methods_and_checks": ["Plane-wave PAW DFT in VASP 6.6.1, as the difference of total energies with and without a core hole, corrected on a surface for the hole's periodic images. Each functional takes the same structure, which r²SCAN+rVV10 in our DFT code relaxed, mostly from a learned potential's proposal. Each element's binding energies are tied to one measured line, so the functionals' agreement on their size shows little, and it's their changes between members that test them. The runs have a frozen core, and on our test molecules r²SCAN's 2p shifts of Al, Si, P and S were on average 6 to 7% larger than all-electron PySCF's, by up to 0.6 eV, and some metals' were off by as large a share or more. A small shift whose initial- and final-state parts nearly cancel can be off by a larger one. A member with unlike atoms of an element gives the sort that its note names. Unless the quantity names an element, that atom can be of another element from one member to the next, as the one that binds comes first. Outside metals each face has its own zero, its vacuum level, so a change of binding energy between faces includes that of their potentials, and spectra wouldn't show it as it stands. Members can differ in their site and coverage, and their own records have the known errors."], "members": [{"member": "bare C54-TiSi₂(001)", "note": "1s of N in N2O, bonded to O and N, and to Si and Ti of the surface; counted from free N2O's N bonded to N and O; its sort is unchecked against measurements", "r²SCAN": -8.88, "RPBE": -8.57, "PBEsol": -8.37}, {"member": "bare CoSi₂(111), ending in a Si–Co–Si trilayer", "note": "1s of N in N2O, bonded to N and O; counted from free N2O's N bonded to N and O; its sort is unchecked against measurements", "r²SCAN": -7.75, "RPBE": -7.64, "PBEsol": -7.54}, {"member": "bare NiSi(010), in the setting Pnma, whose b is the shortest axis", "note": "1s of N in N2O, bonded to N and O, and to Si of the surface; counted from free N2O's N bonded to N and O; its sort is unchecked against measurements", "r²SCAN": -8.28, "RPBE": -8.1, "PBEsol": -7.92}, {"member": "bare NiAl(110)", "note": "1s of N in N2O, bonded to N and O, and to Ni of the surface; counted from free N2O's N bonded to N and O; its sort is unchecked against measurements", "r²SCAN": -8.25, "RPBE": -8.06, "PBEsol": -7.88}, {"member": "bare RuAl(110)", "note": "1s of N in N2O, bonded to N and O; counted from free N2O's N bonded to N and O; its sort is unchecked against measurements", "r²SCAN": -8.65, "RPBE": -8.43, "PBEsol": -8.26}], "agreement": {"margin": 0.1, "all methods": {"on_each_member's_sign": {"agree": 5, "disagree": 0}, "on_each_pair's_order": {"agree": 9, "disagree": 0, "too_close_to_tell": 1}}, "RPBE against r²SCAN": {"on_each_member's_sign": {"agree": 5, "disagree": 0}, "on_each_pair's_order": {"agree": 9, "disagree": 0, "too_close_to_tell": 1}, "mean_difference": 0.202, "mean_absolute_difference_as_percent_of_the_mean_size": 2.4, "mean_absolute_difference_in_changes_between_members_as_percent_of_their_mean_size": 16.5}, "PBEsol against r²SCAN": {"on_each_member's_sign": {"agree": 5, "disagree": 0}, "on_each_pair's_order": {"agree": 9, "disagree": 0, "too_close_to_tell": 1}, "mean_difference": 0.368, "mean_absolute_difference_as_percent_of_the_mean_size": 4.4, "mean_absolute_difference_in_changes_between_members_as_percent_of_their_mean_size": 23.7}}}, {"quantity": "shift from free N2O's N bonded to N, in eV", "methods_and_checks": ["Plane-wave PAW DFT in VASP 6.6.1, as the difference of total energies with and without a core hole, corrected on a surface for the hole's periodic images. Each functional takes the same structure, which r²SCAN+rVV10 in our DFT code relaxed, mostly from a learned potential's proposal. Each element's binding energies are tied to one measured line, so the functionals' agreement on their size shows little, and it's their changes between members that test them. The runs have a frozen core, and on our test molecules r²SCAN's 2p shifts of Al, Si, P and S were on average 6 to 7% larger than all-electron PySCF's, by up to 0.6 eV, and some metals' were off by as large a share or more. A small shift whose initial- and final-state parts nearly cancel can be off by a larger one. A member with unlike atoms of an element gives the sort that its note names. Unless the quantity names an element, that atom can be of another element from one member to the next, as the one that binds comes first. Outside metals each face has its own zero, its vacuum level, so a change of binding energy between faces includes that of their potentials, and spectra wouldn't show it as it stands. Members can differ in their site and coverage, and their own records have the known errors."], "members": [{"member": "bare C54-TiSi₂(001)", "note": "1s of N in N2O, bonded to N, and to Si and Ti of the surface; counted from free N2O's N bonded to N; its sort is unchecked against measurements", "r²SCAN": -7.38, "RPBE": -7.2, "PBEsol": -7.0}, {"member": "bare CoSi₂(111), ending in a Si–Co–Si trilayer", "note": "1s of N in N2O, bonded to N, and to Si and Co of the surface; counted from free N2O's N bonded to N; its sort is unchecked against measurements", "r²SCAN": -4.68, "RPBE": -4.7, "PBEsol": -4.56}, {"member": "bare NiSi(010), in the setting Pnma, whose b is the shortest axis", "note": "1s of N in N2O, bonded to N, and to Si and Ni of the surface; counted from free N2O's N bonded to N; its sort is unchecked against measurements", "r²SCAN": -6.07, "RPBE": -5.97, "PBEsol": -5.76}, {"member": "bare NiAl(110)", "note": "1s of N in N2O, bonded to N, and to Al and 2 Ni of the surface; counted from free N2O's N bonded to N; its sort is unchecked against measurements", "r²SCAN": -5.64, "RPBE": -5.57, "PBEsol": -5.36}, {"member": "bare RuAl(110)", "note": "1s of N in N2O, bonded to N, and to Ru of the surface; counted from free N2O's N bonded to N; its sort is unchecked against measurements", "r²SCAN": -6.13, "RPBE": -6.06, "PBEsol": -5.84}], "agreement": {"margin": 0.1, "all methods": {"on_each_member's_sign": {"agree": 5, "disagree": 0}, "on_each_pair's_order": {"agree": 9, "disagree": 0, "too_close_to_tell": 1}}, "RPBE against r²SCAN": {"on_each_member's_sign": {"agree": 5, "disagree": 0}, "on_each_pair's_order": {"agree": 9, "disagree": 0, "too_close_to_tell": 1}, "mean_difference": 0.08, "mean_absolute_difference_as_percent_of_the_mean_size": 1.5, "mean_absolute_difference_in_changes_between_members_as_percent_of_their_mean_size": 7.3}, "PBEsol against r²SCAN": {"on_each_member's_sign": {"agree": 5, "disagree": 0}, "on_each_pair's_order": {"agree": 9, "disagree": 0, "too_close_to_tell": 1}, "mean_difference": 0.276, "mean_absolute_difference_as_percent_of_the_mean_size": 4.6, "mean_absolute_difference_in_changes_between_members_as_percent_of_their_mean_size": 9.3}}}, {"quantity": "shift from the substrate's own line, of a surface atom that the species has changed, in eV", "methods_and_checks": ["Plane-wave PAW DFT in VASP 6.6.1, as the difference of total energies with and without a core hole, corrected on a surface for the hole's periodic images. Each functional takes the same structure, which r²SCAN+rVV10 in our DFT code relaxed, mostly from a learned potential's proposal. Each element's binding energies are tied to one measured line, so the functionals' agreement on their size shows little, and it's their changes between members that test them. The runs have a frozen core, and on our test molecules r²SCAN's 2p shifts of Al, Si, P and S were on average 6 to 7% larger than all-electron PySCF's, by up to 0.6 eV, and some metals' were off by as large a share or more. A small shift whose initial- and final-state parts nearly cancel can be off by a larger one. A member with unlike atoms of an element gives the sort that its note names. Unless the quantity names an element, that atom can be of another element from one member to the next, as the one that binds comes first. Outside metals each face has its own zero, its vacuum level, so a change of binding energy between faces includes that of their potentials, and spectra wouldn't show it as it stands. Members can differ in their site and coverage, and their own records have the known errors."], "members": [{"member": "bare C54-TiSi₂(001)", "note": "2p3/2 of surface Ti bonded to 7 Si, and to O and N of the species; its sort is unchecked against measurements", "r²SCAN": 0.76, "RPBE": 0.72, "PBEsol": 0.72}, {"member": "bare CoSi₂(111), ending in a Si–Co–Si trilayer", "note": "2p3/2 of surface Co bonded to 7 Si, and to N of the species; its sort is unchecked against measurements", "r²SCAN": 0.07, "RPBE": 0.05, "PBEsol": 0.06}, {"member": "bare NiSi(010), in the setting Pnma, whose b is the shortest axis", "note": "2p3/2 of surface Ni bonded to 4 Si, and to N of the species; its sort is unchecked against measurements", "r²SCAN": -0.78, "RPBE": -0.75, "PBEsol": -0.74}, {"member": "bare NiAl(110)", "note": "2p3/2 of surface Ni bonded to 6 Al and 3 Ni, and to N of the species; its sort is unchecked against measurements", "r²SCAN": -0.25, "RPBE": -0.25, "PBEsol": -0.24}, {"member": "bare RuAl(110)", "note": "3d5/2 of surface Ru bonded to 6 Al and 4 Ru, and to N of the species; its sort is unchecked against measurements", "r²SCAN": 0.78, "RPBE": 0.72, "PBEsol": 0.72}], "agreement": {"margin": 0.1, "all methods": {"on_each_member's_sign": {"agree": 4, "disagree": 0, "too_close_to_tell": 1}, "on_each_pair's_order": {"agree": 9, "disagree": 0, "too_close_to_tell": 1}}, "RPBE against r²SCAN": {"on_each_member's_sign": {"agree": 4, "disagree": 0, "too_close_to_tell": 1}, "on_each_pair's_order": {"agree": 9, "disagree": 0, "too_close_to_tell": 1}, "mean_difference": -0.018, "mean_absolute_difference_as_percent_of_the_mean_size": 5.7, "mean_absolute_difference_in_changes_between_members_as_percent_of_their_mean_size": 5.3}, "PBEsol against r²SCAN": {"on_each_member's_sign": {"agree": 4, "disagree": 0, "too_close_to_tell": 1}, "on_each_pair's_order": {"agree": 9, "disagree": 0, "too_close_to_tell": 1}, "mean_difference": -0.012, "mean_absolute_difference_as_percent_of_the_mean_size": 6.1, "mean_absolute_difference_in_changes_between_members_as_percent_of_their_mean_size": 6.1}}}]}